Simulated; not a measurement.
{"formula": "Ti4CuGa5", "space_group": "P4/m", "property": "optical response and colour of a metal", "method": {"name": "r²SCAN", "program": "dft", "known_error": "In our tests on 21 metals, its reflectance near 633 nm missed the measured one by 4 percentage points in the median, but by 19 to 28 in copper, TiN and AuAl₂, and in an earlier test by 38 in VN."}, "notes": ["The spectrum is that of independent particles, without local fields or spin–orbit coupling. The free electrons' damping isn't calculated, but taken as 0.1 eV. The transitions between bands are smeared by 0.1 eV, and their lifetimes, which would smooth peaks and dips, are left out.", "A reflectance is a flat surface's at normal incidence, and the colour is that of its mirror reflection in daylight. They and ε are means over polarisations. The film is free-standing and has that mean ε, and the sunlight is AM1.5G. The sphere is far smaller than the wavelength, and a value for a range is a mean over photon energy.", "The lowest plasmon is taken as the first energy at which ε₁ rises through zero with an ε₂ under 2, or under 5 if that zero is sharp. The strongest peak of energy loss can lie far higher. Over 8 eV ε₁ often grazes zero, so the plasmon can be many eV wide, and another zero could have counted. Its energy hasn't been tested against measurement."], "values": {"unscreened_plasma_energy_of_free_electrons_eV": 3.07, "least_unscreened_plasma_energy_over_polarisations_eV": 3.0, "polarisation_of_plasmon_and_onset": "none, as they are those of the mean ε", "lowest_plasmon_eV": 15.8, "interband_onset_eV": null, "reflectance_percent": {"450 nm": 49, "550 nm": 50, "633 nm": 52, "650 nm": 52}, "permittivity_at_633_nm": {"ε1": 2.7, "ε2": 20}, "interband_ε2": {"0.5 eV": 60, "0.75 eV": 41, "1 eV": 31, "1.25 eV": 30, "1.5 eV": 26, "2 eV": 20, "3 eV": 14, "5 eV": 17}, "colour_CIELAB": {"L*": 76, "a*": 1, "b*": 2, "C*": 2}, "sunlight_absorbed_by_an_opaque_piece_percent": 45, "daylight_through_a_10_nm_film_percent": 24, "width_of_hyperbolic_range_eV": 0.0, "absorption_of_a_small_sphere_in_water_um2_per_um3": {"400 to 700 nm": 14, "700 to 1350 nm": 4.9}, "mean_interband_ε2_from_800_to_2500_nm": 36}, "structure": {"cell": {"a": 6.222, "c": 3.893}, "sites": [["Ti", "4j", 0.1964, 0.3845, 0], ["Cu", "1a", 0, 0, 0], ["Ga", "1d", 0.5, 0.5, 0.5], ["Ga", "4k", 0.0975, 0.7016, 0.5]], "relaxed_in": "r²SCAN", "starting_structure": "a calculated one, made by putting other elements into a structure from the Materials Project or the Crystallography Open Database and relaxing it with the learned potential PET-OMat"}, "ground_state": {"method": "r²SCAN", "program": "dft", "energy_above_hull_meV_per_atom": 25, "magnetic_order": "none"}, "notes_on_the_results": {"notes": ["The free electrons' plasma energy is 3.07 eV (3.1 across c and 3.0 along c). The mean ε₁ first rises through zero at 0.87 eV, but with an ε₂ of 36 that is too damped to count as a plasmon. The lowest zero that is sharp, or has little loss, is the plasmon at 15.80 eV.", "Up to 8 eV, the mean ε₂ of the transitions between bands has a local peak of 17 at 5.1 eV. It is already over 1 at 0.3 eV, the lowest energy that is looked at, so no onset is given. A clear window, in which it stays under 1 just above the plasmon, is looked for only where the plasmon lies under 5 eV.", "At 633 nm, depending on the polarisation, it reflects 53% across c and 50% along c, a contrast of 3 points.", "The absorption of a small sphere of it in water has no strong, clear peak between 0.5 and 5 eV, but rises to 29 μm² per μm³ by 5 eV. The sphere's plasmon needs ε₁ near −3.5 and a small ε₂.", "From 2.94 eV to 3.15 eV, ε₁ is negative for one polarisation and positive for another, and that is the widest of several such stretches. But to count as hyperbolic it has to be larger in size than ε₂ in both, and no such range is 0.05 eV wide. Within that stretch it comes nearest at 3.04 eV, where ε is 2.3 + 14i across c and −0.44 + 14i along c."]}, "run_times": {"this_property": ["r²SCAN single point with independent-particle optics (10 atoms, 400 k-points, 200-point k-mesh for the optics, 135 bands, k·p interpolation between the k-points): 58 s on 4 vCPUs (AMD EPYC)."]}}